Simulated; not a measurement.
{"formula": "NaCrP2O7", "space_group": "P2_1/c", "property": "band gap", "method": {"name": "HSE06, without phonons or spin–orbit coupling", "program": "dft", "known_error": "In our tests on 44 magnetic insulators of 3d metals, HSE06 missed the measured gap, mostly an edge of absorption, by 0.7 eV on average, and was usually too wide."}, "notes": ["HSE06's band edges were sought on its k-mesh, at points where the ground state's bands lie at or near their edges, and where its own levels pointed to a narrower gap. So a place that symmetry doesn't fix is usually taken from those bands, and is only rough.", "Excitations within a partly filled d shell can absorb light far below this gap.", "Coordinates of k are in the reciprocal axes of the conventional cell.", "The remaining notes are on the crystal's structure and ground state.", "r²SCAN+U can choose the wrong magnetic order, or give one to a crystal that really has none."], "caution": "The crystal's structure or ground state is in some doubt; see the notes after the results.", "structure": {"cell": {"a": 7.301, "b": 7.819, "c": 9.499, "beta": 111.74}, "sites": [["Na", "4e", 0.2095, 0.0223, 0.2063], ["Cr", "4e", 0.2412, 0.007, 0.7526], ["P", "4e", 0.1725, 0.7109, 0.9558], ["P", "4e", 0.4253, 0.2457, 0.0444], ["O", "4e", 0.0321, 0.5847, 0.8499], ["O", "4e", 0.1379, 0.6038, 0.4007], ["O", "4e", 0.191, 0.7029, 0.1202], ["O", "4e", 0.3087, 0.2156, 0.8772], ["O", "4e", 0.3145, 0.1334, 0.6064], ["O", "4e", 0.3772, 0.6525, 0.9414], ["O", "4e", 0.4877, 0.0823, 0.1378]], "relaxed_in": "r²SCAN+U (U = 1 eV on Cr)", "starting_structure": "a calculated one from the Materials Project"}, "values": {"band_gap_eV": 5.18, "gap_type": "indirect", "valence_top_at": "zone-boundary point k = (0, 0.5, 0)", "conduction_bottom_at": "zone-boundary point k = (0.5, 0.5, −0.5)", "least_direct_gap_eV": 5.22, "least_direct_gap_at": "near k = (0.45, 0.29, −0.4)", "sizes_of_the_largest_moments_within_atomic_spheres_μB": {"Cr": 2.43}}, "ground_state": {"method": "r²SCAN+U", "program": "dft", "energy_above_hull_meV_per_atom": 0, "band_gap_eV": 3.58, "magnetic_order": "antiferromagnetic", "kind_of_order_is_decided_in_this_method": false}, "notes_on_the_results": {"notes": ["The remaining notes are on the crystal's structure and ground state.", "The magnetic order is undecided, since the lowest states are too close to rank with confidence.", "The gap depends on the order: in r²SCAN+U and on the same k-points, another state, with a net moment of 1.5 μB per formula unit, has a gap that is 0.33 eV narrower."]}, "run_times": {"this_property": ["HSE06 single point with band energies (44 atoms, 12 k-points, bands at 7 k-points, spin-polarised): 94 s on 16 vCPUs (AMD EPYC)."]}}